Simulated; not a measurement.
{"formula": "CaZnAsCl", "space_group": "R-3m", "property": "Bader charges", "method": {"name": "r²SCAN+rVV10, with Bader's analysis of the density", "program": "our DFT code", "known_error": "In our tests on over 100 crystals, our DFT code's and VASP's mean charges of an element differed by 0.01 e in the median, and by about 0.3 e at most, in perchlorates, where our DFT code's match a calculation with all the electrons."}, "notes": ["A Bader charge is not an oxidation state: in a salt it's usually smaller, and in an alloy it also counts how the atoms share the space.", "Our own script averages the atoms' charges, and gives any maximum of the density on a bond between two like atoms of a non-metal or metalloid to those atoms.", "The remaining notes are on the crystal's structure and ground state.", "The gap in r²SCAN+rVV10 is typically 20 to 30% too narrow, by our tests."], "values": {"mean_charges_e": {"Ca": 1.52, "Zn": 0.57, "As": -1.28, "Cl": -0.81}, "mean_basin_volumes_Å3": {"Ca": 13.6, "Zn": 14.8, "As": 29.5, "Cl": 33.7}}, "structure": {"cell": {"a": 4.122, "c": 37.528}, "sites": [["Ca", "6c", 0, 0, 0.0934], ["Zn", "6c", 0, 0, 0.3093], ["As", "6c", 0, 0, 0.3781], ["Cl", "6c", 0, 0, 0.2038]], "relaxed_in": "r²SCAN+rVV10", "starting_structure": "a calculated one from the Alexandria database"}, "ground_state": {"method": "r²SCAN+rVV10", "program": "our DFT code", "energy_above_hull_meV_per_atom": 17, "magnetic_order": "none"}, "run_times": {"this_property": ["Our DFT code, r²SCAN+rVV10 single point with Bader charges (8 atoms, 256 k-points): 20 s on 4 vCPUs (AMD EPYC)."]}}